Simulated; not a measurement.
{"title": "Si in place of In, by its depth in InAs(111)B-2×2", "sort": "surface segregation", "process": "epitaxy on InAs from the vapour, or its doping, pretreatment or contamination", "equation": "Si (deep) + In (shallow) → Si (shallow) + In (deep)", "surface": "InAs(111)B-2×2: one As trimer and one rest atom in each 2×2 unit. It is clean.", "series": [{"series": "surface segregation, as the crystal changes (dopant: Si; its sublattice: cation sites; face: (111)B-2×2; cover: none)", "what_changes": "the crystal", "here": "InAs"}, {"series": "surface segregation, as the face changes (dopant: Si; its sublattice: cation sites; crystal: InAs; cover: none)", "what_changes": "the face", "here": "(111)B-2×2"}, {"series": "surface segregation, as the dopant changes (its sublattice: cation sites; crystal: InAs; face: (111)B-2×2; cover: none)", "what_changes": "the dopant", "here": "Si"}], "method": {"slab": "The slab has 10 atomic layers, and was built at the bulk's r²SCAN+rVV10 lattice constants. Its lowest two layers are held, as is the underside's ending of H on three dangling bonds in four and AsH₃ on the fourth. The top's reconstruction and cover were chosen, and weren't tested against others. The dopant was relaxed from the lattice's sites, and from those with four neighbours in the lattice also with one bond stretched. No other form, such as an interstitial, was searched for. For this record DFT relaxed all but the 45 held atoms of the slab's 150 (In₅₉SiAs₇₂H₁₈), in a periodic cell of 14.90 by 14.90 Å at 60° (1.92 nm²) that is 32.5 Å high.", "dft": "Plane-wave PAW DFT in our DFT code, with a cutoff of 510 eV (around which the plane waves fade out), a 2×2 mesh of k-points shifted from Γ by 0.5 and 0.5 of a step, Gaussian smearing of 0.02 eV and a dipole correction. Structures were converged on r²SCAN+rVV10's own forces, to 0.03 eV/Å unless a doubt says otherwise, by our optimiser, in which a learned potential only chooses the next point. Each energy is then a single point with a search for lower electronic states, magnetic ones included. The values in HSE06-D3(BJ), rev-vdW-DF2 and RPBE are such single points on r²SCAN+rVV10's structures, and not those methods' own minima or saddles. RPBE has no dispersion term, so can put a state that dispersion binds, as it does a large adsorbed molecule, far too high.", "search": "Each slab was relaxed by DFT from the built lattice, with no search for rebuilt forms, so a lower form may exist.", "warnings": "The optimiser's points go through the program's interface for dynamics, which can warn of a trajectory's energy whenever the search jumps to an unrelated structure. A real change of electronic state at a given structure shows against its single point, and is then listed as a doubt."}, "known_errors": ["This sort of step missed our check against measurements. Against 6 measured segregation enthalpies on Si(001) and Ge(001), r²SCAN+rVV10 was off by 0.29 eV on average (53% of their mean size), and too low in 4. On the same structures the error was 0.30 eV (53%) in HSE06-D3(BJ), 0.26 eV (47%) in rev-vdW-DF2, 0.28 eV (51%) in RPBE. Of 9 differences over 0.3 eV between those cases, r²SCAN+rVV10 had the right sign in 8, and was off by 0.39 eV (72%) on average. The references are all one laboratory's, from growth that may not have reached equilibrium, and no compound was checked.", "On our structures, mostly of non-metals, VASP's single points repeated 133 of r²SCAN+rVV10's barriers to 0.008 eV on average (1% of their mean size), and 159 reaction energies to 0.012 eV (1%). A finer k-mesh moved such values by under 0.01 eV on average (under 1%), and by 0.17 eV at most.", "Segregation energies can depend more on the k-mesh than that average, where the dopant gives a carrier. A dopant can also give its carrier to the surface's own states, and its energy then needn't have levelled off by the deep reference's layer.", "Energies are electronic ones, extrapolated to no smearing, with no zero-point, thermal or entropy terms and no spin–orbit coupling. They hold for this slab and coverage, and the slab's size wasn't varied for this case."], "values": [{"quantity": "segregation energy to the second atomic layer", "definition": "The neutral slab's energy with the Si atom there, less that with it in the sixth atomic layer, so it's negative where the shallower site is favoured. There is one Si atom to 192 Å² of the face, so neither state is the dilute bulk's. Where a layer has several such sites, the lowest counts.", "eV": {"r²SCAN+rVV10": -0.34, "HSE06-D3(BJ)": -0.39, "rev-vdW-DF2": -0.29, "RPBE": -0.35}, "agreement": "The slab's 3 methods with dispersion agree on the sign, and span 0.10 eV, or 29% of r²SCAN+rVV10's value. RPBE, without dispersion, has the same sign as r²SCAN+rVV10."}, {"quantity": "segregation energy to the fourth atomic layer", "definition": "As for the value before, at this site.", "eV": {"r²SCAN+rVV10": 0.13, "HSE06-D3(BJ)": 0.14, "rev-vdW-DF2": 0.12, "RPBE": 0.08}, "agreement": "The slab's 3 methods with dispersion agree on the sign, and span 0.02 eV, or 15% of r²SCAN+rVV10's value. RPBE, without dispersion, has the same sign as r²SCAN+rVV10."}], "notes": ["In HSE06-D3(BJ) the total moment of 3 of the states doesn't fit the number of electrons, since levels are partly filled over the k-points. A state with a gap may lie lower in that method."], "states": {"about": "All of these are r²SCAN+rVV10's, unless a key names another method. An atom's number is its place in the cell, and a bonded neighbour is any atom within about 1.3 times the sum of the covalent radii, which at a saddle can be a mere contact. Bader's charges are left out where their basins were doubtful, and on a slab with covalent bonds between like atoms, where their signs can mislead. Löwdin's are on another scale, and are too positive by the electrons that their orbitals miss, as their mean shows. A slab's gap and edges are those of the whole thin slab at its k-points, surface states and underside included, so they aren't the material's own. Those points omit Γ, so they can overstate even the slab's gap, and serve only to compare states. The dipole is the whole cell's, and is positive where its positive end is on top.", "each": [{"state": "Si in the second atomic layer", "formula": "In₅₉SiAs₇₂H₁₈", "forms_relaxed_by_dft": 4, "bonded_neighbours_Å": {"Si18": "As30 2.33, As4 2.39, As7 2.39, As6 2.39"}, "loewdin_charges_e": {"Si18": 0.35, "mean of all atoms": 0.02}, "gap_eV": {"r²SCAN+rVV10": 0.0, "HSE06-D3(BJ)": 0.0}, "dipole_e_Å": -1.36, "positions_Å": "As4 8.83 2.41 23.75; As6 12.12 4.31 23.75; As7 8.83 6.21 23.74; Si18 9.93 4.31 22.78; As30 9.93 4.31 20.45"}, {"state": "Si in the fourth atomic layer", "formula": "In₅₉SiAs₇₂H₁₈", "forms_relaxed_by_dft": 4, "bonded_neighbours_Å": {"Si41": "As30 2.39, As53 2.40, As27 2.42, As31 2.42"}, "loewdin_charges_e": {"Si41": 0.39, "mean of all atoms": 0.02}, "gap_eV": {"r²SCAN+rVV10": 0.0, "HSE06-D3(BJ)": 0.0}, "dipole_e_Å": -1.55, "positions_Å": "As27 6.32 2.36 20.56; As30 9.74 4.31 20.13; As31 6.31 6.26 20.56; Si41 7.40 4.31 19.62; As53 7.41 4.31 17.22"}, {"state": "Si in the sixth atomic layer", "formula": "In₅₉SiAs₇₂H₁₈", "forms_relaxed_by_dft": 4, "bonded_neighbours_Å": {"Si65": "As51 2.40, As77 2.40, As53 2.40, As55 2.40"}, "loewdin_charges_e": {"Si65": 0.39, "mean of all atoms": 0.02}, "gap_eV": {"r²SCAN+rVV10": 0.0, "HSE06-D3(BJ)": 0.0}, "dipole_e_Å": -1.69, "positions_Å": "As51 3.85 2.36 16.93; As53 7.21 4.31 16.94; As55 3.85 6.26 16.93; Si65 4.96 4.31 16.08; As77 4.96 4.30 13.68"}]}, "run_times": ["r²SCAN+rVV10 relaxation in our DFT code, with the learned potential PET-MAD choosing the steps, 12 runs (150 atoms): 371 to 1,866 s each on 60 vCPUs (AMD EPYC, Intel Xeon).", "r²SCAN+rVV10 single point in our DFT code, with a search for lower electronic states, 12 runs (150 atoms): 198 to 476 s each on 60 vCPUs (AMD EPYC, Intel Xeon).", "rev-vdW-DF2 single point in our DFT code, with a search for lower electronic states, 3 runs (150 atoms): 126 to 164 s each on 60 vCPUs (AMD EPYC).", "RPBE single point in our DFT code, with a search for lower electronic states, 3 runs (150 atoms): 128 to 283 s each on 60 vCPUs (AMD EPYC, Intel Xeon).", "HSE06-D3(BJ) single point in our DFT code, with a search for lower electronic states, 3 runs (150 atoms): 69 to 76 s each on one H100."]}